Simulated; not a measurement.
{"film": "amorphous In₂O₃", "defect": "one added H", "series": "Added H atoms in amorphous In₂O₃, from site to site", "method": "Plane-wave PAW DFT in our DFT code, at the one k-point (¼, ¼, ¼) and at the film's own fixed lattice. r²SCAN found the structures, with the middle of a smooth cutoff at 330 eV in the searches and then at 540 eV. HSE06, DD-PBE0 and HISS are single points at those structures, at 510 eV. DD-PBE0 has 1/ε∞ = 0.243 of exact exchange, by the film's calculated ε∞, and HISS is a double range-separated hybrid. An even number of electrons was relaxed without spin, and then tested for a lower magnetic state in r²SCAN, but in the hybrids only at saddles with a narrow gap. \"HSE06, relaxed\" is no single point, but has each structure converged again in HSE06. At each charge DFT relaxed starting structures about the site, and for a full shell that stayed there a learned potential proposed more. The lowest form at the site was taken, which needn't be the lowest in the cell. Where hops were searched, it then settled, step by step, into any lower minimum that it reaches with its electrons kept, either over less than 0.2 eV or, if that minimum is no hop away, by a way no higher than its lowest hop. Values are for the settled form unless they say otherwise. H was searched throughout one sphere, of radius 3.5 Å about an O, so its forms lie at different places. At +1 it's a hydroxyl. At −1 it was searched as H⁻ on metal, and separately as a hydroxyl beside two electrons that metals trap within 4.2 Å of the H, and a level takes the lower of those in each method unless it says otherwise. That second search mostly began by drawing two metals together as the O between them made way. It had no learned potential, hops or settling, so how fast its form arises is unknown, and charge 0 wasn't started from it. A hop moves an O or H by over 1.5 Å to another site, or changes what an H is bonded to. It keeps any trapped electrons at every minimum and saddle on its way, and in r²SCAN has a barrier back of at least 0.15 eV. Its barrier is r²SCAN's highest saddle over the start, with no zero-point energy or correction for images. Where it has several, those within 0.1 eV of that one were tested too, and some lower ones, as where its prefactor is large. Its rate adds the waiting time over any of them that lengthens the wait by a quarter or more in some method. An untested one may still be the slowest. A rate is along that one way, and counts no time in any minimum but the start. A hop's end may fall further. A single hop may be undone, so these aren't the activation energies of diffusion. Climbing-image nudged elastic bands (NEBs) ran towards the likeliest neighbouring minima. A saddle was sought at each hump, and any that converged was relaxed down both sides, until saddles, or NEBs with no hump, joined the two ends, or a few rounds had run. The lowest hops found are given, with each sort of end in turn. Rates are from harmonic transition-state theory with quantum modes and no thermal expansion, times Skodje and Truhlar's tunnelling factor for a parabolic barrier. A prefactor is one saddle's rate divided by exp(−barrier/kT), so it includes the zero-point energy, which the barrier leaves out. Every method's rate has r²SCAN's prefactor, in which any other mode within 15 cm⁻¹ of zero counts as 15. The modes are the whole cell's, at the lower cutoff. Structures and charges are r²SCAN's. In, Ga and Zn count as bonded to O within 2.65, 2.35 and 2.5 Å, and to H within 2.45, 2.2 and 2.25. A bond to O is broken or made if it passes that by 0.15 Å on both sides. Coordinates are in Å from the O, the vacant site, the H or the middle of two H.", "film's_making": "The film is modelled by 7 cubic, periodic and stoichiometric cells of 180 atoms, with no surface and no hydrogen of their own. A learned potential cooled each from a melt, at 30 K/ps from 1,900 to 700 K, at no pressure. Most compositions were cooled more slowly, but those like this one then tend to crystallise. 5 more of this film's cells were dropped for beginning to crystallise. r²SCAN relaxed the cells to zero pressure, though a cube keeps a shear stress of about 1 GPa, and aged them: it put a vacancy (neutral, and +2) or a proton at each O, or a hydride beside each metal atom, relaxed, undid that and relaxed again, and kept any form that was over 0.04 eV lower with no O–O or metal–metal bond. A wider search can still find lower ones. A sputtered or ALD film isn't made so, and its structure may differ.", "known_errors": "At 34 sites r²SCAN's search was repeated with twice the effort and another seed. Of their 50 lowest barriers, 37 stayed within 0.05 eV. The rest moved by a median of 24%, and three several-fold, mostly as the defect began in another form. At the full cutoff and with opposite finite differences, 12 hops' r²SCAN prefactors moved by 0.08 of a decade (root mean square; 20%), but the harmonic approximation itself wasn't tested. Converged again in cells eight times as large, in r²SCAN at the lower cutoff, 61 barriers moved by 0.10 eV (root mean square; 12% of their mean), and most where the defect rearranges the film widely. Nine more had saddles whose filled level lay over r²SCAN's conduction edge or within 0.3 eV of it, and at least four of those ionised. Even with their electrons kept at the defect, the nine fell by 25% on average (17% in HSE06 at those structures), and two by over 75%. At the same structures, 31 r²SCAN barriers differed in VASP by 0.05 eV (root mean square; 6%). Against the RPA at the same structures, 36 barriers of defects with H were on average 12% lower in r²SCAN, and 7 to 8% in HSE06 and DD-PBE0, while HISS's scattered by 12%. For 24 of bare vacancies, the root mean square difference was 5% in HSE06 and DD-PBE0, 10% in r²SCAN and 14% in HISS. ", "lab_check": "We found no measurement of single hops in a film, or of H⁻'s, so only H⁺'s long-range diffusion was tested. For H⁺ in crystalline In₂O₃, HSE06's diffusivity at 450 °C was 6 times the measured one, within our bar of 30 times, but its activation energy was 44% (0.21 eV) too high, which misses our bar of 25%. In amorphous InGaZnO₄, HSE06's diffusivity (a geometric mean of eight cells) was off from four measured ones by a factor of 12 (from the logarithms' root mean square), within the bar of 30, being about 12 times too low at 100 °C and 19 times too high at 400. Its activation energy was 54% (0.44 eV) over the slope through those four, which misses the bar of 25%, and the other methods' were 46 to 68% over. The search was widened after the first comparison, in which HSE06 had a factor of 14 and 61%. The four are from one study, by way of a later paper's figure, of films rich in H whose ratio we took to be 1:1:1, and don't lie on one line: deuterium's slope up to 200 °C is 0.89 eV, and H's from 300 °C is 1.29. In crystalline ZnO, where we set no bar as measured slopes disagree, HSE06's diffusivity at 300 °C was about 85 times two measured ones, which traps may lower. Models of films' anneals and transistors' drift that were built on like calculations have missed their tests against measurements.", "cell": {"atoms": "In72 O108", "side_Å": 13.59, "film's_density_g/cm³": 6.77}, "site": "cell 7, site 78, an O that was chosen at random, apart from its cell's others", "charges": [{"charge": "+1", "start": {"hydrogen_is": "a hydroxyl", "hydrogen": [{"nearest_O_Å": 0.981, "next_O_Å": 1.74, "between_those_O_Å": 2.67, "nearest_O's_metals": "In at 2.10 Å (5 O), In at 2.27 Å (6 O)", "Bader_charge_e": 0.59}]}, "search": "17 relaxations at neighbouring places, 40 NEBs and 52 saddles", "hops": [{"hop": "the proton moves to another O", "saddles_on_the_way": 1, "H_moves_Å": [2.21], "film's_change": {"furthest_move": "O by 0.95 Å", "move_over_0.5_Å": "3 O and 1 In", "bonds_broken": "4 In–O", "bonds_made": "2 In–O"}, "saddle": {"its_unstable_mode_moves_most": "O", "hydrogen": [{"nearest_O_Å": 1.036, "next_O_Å": 1.57, "between_those_O_Å": 2.59, "nearest_O's_metals": "In at 2.27 Å (6 O), In at 2.29 Å (6 O), In at 2.51 Å (5 O), In at 2.61 Å (6 O)", "Bader_charge_e": 0.61}], "moving_O's_metals": "In at 2.03 Å (5 O), In at 2.15 Å (6 O)", "atoms_within_3.5_Å_of_the_moving_O_xyz": "O 0.00 0.00 0.00; H 1.46 0.58 0.03; In 0.48 -1.90 -0.52; In -0.58 0.21 2.06; O 2.31 1.17 0.07; O -0.80 2.31 1.34; O -0.62 2.25 -1.56; O -2.66 0.10 1.14; O -0.16 -1.27 -2.60; O 1.84 -1.90 1.22; In 0.76 2.86 0.04; In -1.34 0.58 -2.69; In -2.34 2.00 -0.03; O 1.32 0.86 2.78; O -1.13 -3.01 0.24; O -0.58 -1.66 2.82; In -2.83 -1.76 0.23", "imaginary_wavenumber_cm⁻¹": 36}, "end": {"hydrogen_is": "a hydroxyl", "hydrogen": [{"nearest_O_Å": 0.996, "next_O_Å": 1.7, "between_those_O_Å": 2.65, "nearest_O's_metals": "In at 2.24 Å (6 O), In at 2.27 Å (6 O), In at 2.48 Å (5 O)", "Bader_charge_e": 0.6}]}, "end_over_the_start_eV": {"r²SCAN": 0.05, "HSE06": 0.02, "DD-PBE0": 0.02, "HISS": 0.03, "HSE06, relaxed": 0.03}, "barrier_eV": {"r²SCAN": 0.61, "HSE06": 0.64, "DD-PBE0": 0.64, "HISS": 0.72}, "barrier's_range_across_methods": {"eV": 0.11, "percent_of_their_mean": 18}, "zero-point_change_eV": -0.05, "rates": {"100 °C": {"prefactor_THz": 17.0, "log10_of_the_rate_per_second": {"r²SCAN": 5.0, "HSE06": 4.6, "DD-PBE0": 4.6, "HISS": 3.5}, "range_in_decades": 1.5, "H's_rate_over_D's": 1.5}, "250 °C": {"prefactor_THz": 11.0, "log10_of_the_rate_per_second": {"r²SCAN": 7.2, "HSE06": 6.9, "DD-PBE0": 6.9, "HISS": 6.1}, "range_in_decades": 1.1, "H's_rate_over_D's": 1.4}, "400 °C": {"prefactor_THz": 8.1, "log10_of_the_rate_per_second": {"r²SCAN": 8.4, "HSE06": 8.1, "DD-PBE0": 8.1, "HISS": 7.5}, "range_in_decades": 0.9, "H's_rate_over_D's": 1.3}}, "notes": ["At the saddle, a run in relaxed HSE06 failed."]}, {"hop": "the proton moves to another O", "saddles_on_the_way": 1, "at_the_highest": "H turns on its O", "H_moves_Å": [2.67], "film's_change": {"furthest_move": "O by 1.15 Å", "move_over_0.5_Å": "3 O and 1 In", "bonds_broken": "2 In–O", "bonds_made": "2 In–O"}, "saddle": {"its_unstable_mode_moves_most": "H", "hydrogen": [{"nearest_O_Å": 0.974, "next_O_Å": 1.88, "between_those_O_Å": 2.7, "nearest_O's_metals": "In at 2.05 Å (5 O), In at 2.52 Å (5 O), In at 2.58 Å (6 O)", "Bader_charge_e": 0.59}], "atoms_within_3.5_Å_of_the_moving_H_xyz": "H 0.00 0.00 0.00; O -0.25 -0.20 0.92; O -0.03 -0.81 -1.70; O -0.24 2.32 -0.45; In 0.77 -1.96 1.17; In -1.24 0.98 -1.85; In -2.38 -1.50 1.28; In -2.06 2.21 1.05; In 1.96 -1.21 -2.29; O -2.40 0.32 2.31; In 1.15 2.95 1.20; O -3.02 1.43 -0.63; O -0.92 -3.10 1.24; In -0.49 0.45 3.41; O -0.50 2.43 2.43; O 2.78 1.54 1.47", "imaginary_wavenumber_cm⁻¹": 250}, "end": {"hydrogen_is": "a hydroxyl", "hydrogen": [{"nearest_O_Å": 0.983, "next_O_Å": 1.7, "between_those_O_Å": 2.54, "nearest_O's_metals": "In at 2.14 Å (4 O), In at 2.33 Å (6 O), In at 2.34 Å (5 O)", "Bader_charge_e": 0.58}]}, "end_over_the_start_eV": {"r²SCAN": 0.45, "HSE06": 0.43, "DD-PBE0": 0.43, "HISS": 0.47, "HSE06, relaxed": 0.44}, "barrier_eV": {"r²SCAN": 0.68, "HSE06": 0.68, "DD-PBE0": 0.68, "HISS": 0.73, "HSE06, relaxed": 0.69}, "barrier's_range_across_methods": {"eV": 0.06, "percent_of_their_mean": 8}, "zero-point_change_eV": -0.01, "rates": {"100 °C": {"prefactor_THz": 3.8, "log10_of_the_rate_per_second": {"r²SCAN": 3.4, "HSE06": 3.4, "DD-PBE0": 3.4, "HISS": 2.7, "HSE06, relaxed": 3.2}, "range_in_decades": 0.7, "H's_rate_over_D's": 1.3}, "250 °C": {"prefactor_THz": 3.7, "log10_of_the_rate_per_second": {"r²SCAN": 6.0, "HSE06": 6.0, "DD-PBE0": 6.0, "HISS": 5.5, "HSE06, relaxed": 5.9}, "range_in_decades": 0.5, "H's_rate_over_D's": 1.2}, "400 °C": {"prefactor_THz": 3.7, "log10_of_the_rate_per_second": {"r²SCAN": 7.5, "HSE06": 7.5, "DD-PBE0": 7.5, "HISS": 7.1, "HSE06, relaxed": 7.4}, "range_in_decades": 0.4, "H's_rate_over_D's": 1.2}}}, {"hop": "the proton moves to another O", "saddles_on_the_way": 2, "H_moves_Å": [2.91], "film's_change": {"furthest_move": "In by 1.33 Å", "move_over_0.5_Å": "1 In and 7 O", "bonds_broken": "3 In–O", "bonds_made": "5 In–O"}, "saddle": {"its_unstable_mode_moves_most": "H", "hydrogen": [{"nearest_O_Å": 1.232, "next_O_Å": 1.24, "between_those_O_Å": 2.47, "nearest_O's_metals": "In at 2.27 Å (5 O), In at 2.28 Å (6 O), In at 2.41 Å (6 O)", "Bader_charge_e": 0.6}], "atoms_within_3.5_Å_of_the_moving_H_xyz": "H 0.00 0.00 0.00; O -1.01 0.45 -0.55; O 1.04 -0.39 0.55; In -0.68 -1.28 -2.00; In -1.30 1.48 1.61; O -1.23 -0.41 2.37; O -1.82 -2.10 -0.42; In 2.20 1.16 1.41; O 1.00 -2.50 -1.26; In 0.73 -1.19 2.67; In 2.71 -1.48 -0.40; In -3.11 -0.34 -0.30; O 0.59 2.06 2.33; O 1.94 2.66 -0.26", "imaginary_wavenumber_cm⁻¹": 1017}, "end": {"hydrogen_is": "a hydroxyl", "hydrogen": [{"nearest_O_Å": 0.968, "next_O_Å": 2.29, "between_those_O_Å": 2.74, "nearest_O's_metals": "In at 2.15 Å (6 O), In at 2.22 Å (5 O), In at 2.38 Å (5 O)", "Bader_charge_e": 0.59}]}, "end_over_the_start_eV": {"r²SCAN": 0.08, "HSE06": 0.24, "DD-PBE0": 0.23, "HISS": 0.36, "HSE06, relaxed": 0.24}, "barrier_eV": {"r²SCAN": 0.78, "HSE06": 0.99, "DD-PBE0": 0.98, "HISS": 1.27, "HSE06, relaxed": 1.01}, "barrier's_range_across_methods": {"eV": 0.5, "percent_of_their_mean": 49}, "zero-point_change_eV": -0.18, "other_saddles_that_slow_it": [{"over_r²SCAN's_highest_eV": {"r²SCAN": -0.11, "HSE06": -0.17, "DD-PBE0": -0.17, "HISS": -0.3}, "imaginary_wavenumber_cm⁻¹": 80, "zero-point_change_eV": -0.05, "prefactor_THz": {"100 °C": 3.0, "250 °C": 2.5, "400 °C": 2.3}}], "rates": {"100 °C": {"prefactor_THz": 350.0, "log10_of_the_rate_per_second": {"r²SCAN": 3.3, "HSE06": 1.0, "DD-PBE0": 1.1, "HISS": -2.7, "HSE06, relaxed": 0.7}, "range_in_decades": 6.0, "H's_rate_over_D's": 1.6}, "250 °C": {"prefactor_THz": 83.0, "log10_of_the_rate_per_second": {"r²SCAN": 5.8, "HSE06": 4.1, "DD-PBE0": 4.2, "HISS": 1.6, "HSE06, relaxed": 4.0}, "range_in_decades": 4.2, "H's_rate_over_D's": 1.4}, "400 °C": {"prefactor_THz": 40.0, "log10_of_the_rate_per_second": {"r²SCAN": 7.2, "HSE06": 5.9, "DD-PBE0": 6.0, "HISS": 4.0, "HSE06, relaxed": 5.8}, "range_in_decades": 3.2, "H's_rate_over_D's": 1.3}}, "notes": ["Its rates, and H's over D's (in r²SCAN), count the other saddle given too, while the barrier and the prefactor beside them are those of r²SCAN's highest alone. A height over it is from single points at both saddles, as the search left them, with spin tested only at a narrow gap. Relaxed HSE06 takes HSE06's."]}]}, {"charge": "−1", "start": {"hydrogen_is": "H on metal", "hydrogen": [{"nearest_O_Å": 2.59, "its_metals": "In at 1.88 Å (4 O)", "Bader_charge_e": -0.47}]}, "search": "22 relaxations at neighbouring places, 17 NEBs and 25 saddles", "ionising": "It can give electrons to the conduction band, as it becomes a hydroxyl. In r²SCAN the lowest such way found has its top 0.73 eV over the start. That is only an upper bound, and has no rate, since the band lies well over its true edge at this k-point.", "hops": [{"hop": "H moves among the metals", "saddles_on_the_way": 1, "H_moves_Å": [2.84], "film's_change": {"furthest_move": "O by 1.18 Å", "move_over_0.5_Å": "1 O", "bonds_broken": "1 In–O", "bonds_made": "1 In–O"}, "saddle": {"its_unstable_mode_moves_most": "H", "hydrogen": [{"nearest_O_Å": 2.505, "its_metals": "In at 1.77 Å (4 O)", "Bader_charge_e": -0.36}], "atoms_within_3.5_Å_of_the_moving_H_xyz": "H 0.00 0.00 0.00; In -1.19 -1.30 0.06; O 0.18 -1.48 2.01; O -1.90 -0.65 -1.81; O 1.44 1.94 1.33; O -0.99 2.50 -0.66; In 0.95 0.42 2.75; O 2.65 -0.97 -0.93; In -1.99 1.38 -2.03; In 3.06 0.92 0.16; In 2.10 -2.22 1.20; In 0.83 3.31 -0.24; O 2.30 2.24 -1.29; O 2.91 -0.38 1.91", "imaginary_wavenumber_cm⁻¹": 98}, "end": {"hydrogen_is": "H on metal", "hydrogen": [{"nearest_O_Å": 2.463, "its_metals": "In at 1.84 Å (5 O), In at 1.94 Å (4 O)", "Bader_charge_e": -0.43}]}, "end_over_the_start_eV": {"r²SCAN": 0.09, "HSE06": 0.07, "DD-PBE0": 0.07, "HISS": 0.03, "HSE06, relaxed": 0.07}, "barrier_eV": {"r²SCAN": 0.4, "HSE06": 0.38, "DD-PBE0": 0.39, "HISS": 0.39, "HSE06, relaxed": 0.38}, "barrier's_range_across_methods": {"eV": 0.02, "percent_of_their_mean": 6}, "zero-point_change_eV": 0.01, "rates": {"100 °C": {"prefactor_THz": 2.5, "log10_of_the_rate_per_second": {"r²SCAN": 7.0, "HSE06": 7.2, "DD-PBE0": 7.2, "HISS": 7.2, "HSE06, relaxed": 7.3}, "range_in_decades": 0.3, "H's_rate_over_D's": 1.0}, "250 °C": {"prefactor_THz": 3.0, "log10_of_the_rate_per_second": {"r²SCAN": 8.6, "HSE06": 8.8, "DD-PBE0": 8.8, "HISS": 8.7, "HSE06, relaxed": 8.8}, "range_in_decades": 0.2, "H's_rate_over_D's": 1.1}, "400 °C": {"prefactor_THz": 3.2, "log10_of_the_rate_per_second": {"r²SCAN": 9.5, "HSE06": 9.6, "DD-PBE0": 9.6, "HISS": 9.6, "HSE06, relaxed": 9.7}, "range_in_decades": 0.2, "H's_rate_over_D's": 1.1}}}, {"hop": "H moves among the metals", "saddles_on_the_way": 1, "H_moves_Å": [2.82], "film's_change": {"furthest_move": "O by 1.52 Å", "move_over_0.5_Å": "2 O and 1 In", "bonds_broken": "1 In–O", "bonds_made": "2 In–O"}, "saddle": {"its_unstable_mode_moves_most": "H", "hydrogen": [{"nearest_O_Å": 2.221, "its_metals": "In at 1.85 Å (4 O), In at 1.90 Å (4 O)", "Bader_charge_e": -0.4}], "atoms_within_3.5_Å_of_the_moving_H_xyz": "H 0.00 0.00 0.00; In 0.87 -1.55 0.51; In 0.76 0.78 -1.55; O -1.53 1.61 -0.08; O -1.17 -1.58 1.32; O 2.12 -0.79 -1.05; O 1.08 2.47 -0.45; In -2.43 0.43 1.51; In -0.42 3.02 1.00; O -0.43 0.29 -3.23; O 2.21 -1.37 2.16", "imaginary_wavenumber_cm⁻¹": 180}, "end": {"hydrogen_is": "H on metal", "hydrogen": [{"nearest_O_Å": 2.478, "its_metals": "In at 1.87 Å (5 O), In at 2.00 Å (4 O)", "Bader_charge_e": -0.41}]}, "end_over_the_start_eV": {"r²SCAN": 0.28, "HSE06": 0.36, "DD-PBE0": 0.35, "HISS": 0.4, "HSE06, relaxed": 0.31}, "barrier_eV": {"r²SCAN": 0.5, "HSE06": 0.55, "DD-PBE0": 0.54, "HISS": 0.59, "HSE06, relaxed": 0.56}, "barrier's_range_across_methods": {"eV": 0.09, "percent_of_their_mean": 16}, "zero-point_change_eV": 0.01, "rates": {"100 °C": {"prefactor_THz": 0.59, "log10_of_the_rate_per_second": {"r²SCAN": 5.0, "HSE06": 4.4, "DD-PBE0": 4.5, "HISS": 3.8, "HSE06, relaxed": 4.2}, "range_in_decades": 1.2, "H's_rate_over_D's": 0.9}, "250 °C": {"prefactor_THz": 0.72, "log10_of_the_rate_per_second": {"r²SCAN": 7.0, "HSE06": 6.6, "DD-PBE0": 6.6, "HISS": 6.2, "HSE06, relaxed": 6.4}, "range_in_decades": 0.8, "H's_rate_over_D's": 1.0}, "400 °C": {"prefactor_THz": 0.8, "log10_of_the_rate_per_second": {"r²SCAN": 8.2, "HSE06": 7.8, "DD-PBE0": 7.9, "HISS": 7.5, "HSE06, relaxed": 7.7}, "range_in_decades": 0.7, "H's_rate_over_D's": 1.1}}}]}], "note_on_the_runs": "A run of rough relaxations has up to four, with the time of all and the steps of the longest.", "run_times": ["rough r²SCAN relaxations of a search, in our DFT code, 11 runs (181 atoms): 102 to 605 s each on 8 vCPUs (AMD EPYC).", "rough r²SCAN bands, with their saddles and descents, in our DFT code, 57 runs (181 atoms): 163 to 3,032 s each on 8 vCPUs (AMD EPYC, Intel Xeon).", "r²SCAN saddle search and single point, in our DFT code, 6 runs (181 atoms): 389 to 1,161 s each on 8 vCPUs (AMD EPYC).", "single points in HSE06, DD-PBE0, HISS, with the search for lower states, in our DFT code, 9 runs (181 atoms): 38 to 53 s each on one H200.", "r²SCAN relaxation and single point, in our DFT code, 5 runs (181 atoms): 301 to 448 s each on 8 vCPUs (AMD EPYC).", "HSE06 relaxation and single point, in our DFT code, 5 runs (181 atoms): 21 to 34 s each on one H200.", "the whole cell's rough r²SCAN force constants, by finite differences, in our DFT code, 7 runs (181 atoms): 224 to 295 s each on one H200.", "HSE06 saddle search and single point, in our DFT code, 4 runs (181 atoms): 30 to 37 s each on one H200.", "single points in HSE06, DD-PBE0, HISS, with the search for lower states, in our DFT code (181 atoms): 40 s on one H100.", "the whole cell's rough r²SCAN force constants, by finite differences, in our DFT code (181 atoms): 252 s on one H100.", "single points in r²SCAN, HSE06, DD-PBE0, HISS, with the search for lower states, in our DFT code, 2 runs (181 atoms): 46 to 50 s each on one H100."]}